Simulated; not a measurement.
{"formula": "LaNiRhSi2", "space_group": "I-4m2", "property": "orbital make-up of the electronic states", "method": {"name": "r²SCAN, with Löwdin's projections of the states", "program": "our DFT code", "known_error": "In our tests on 61 crystals, our DFT code and VASP agreed within 0.05 eV on a centre and 1 point on a share nine times in ten, but another choice of orbitals often changes a share by 10 to 60% of itself, and typically moves a centre by 0.1 eV, or by 0.3 for an early metal's d and 0.7 for a metal's p."}, "notes": ["Our DFT code projects the states on free atoms' orbitals, made orthogonal by Löwdin's method, and our own script averages over energy, so counts and shares are approximate.", "A shell's centre is the mean energy of the middle 80% of its filled states, over all its element's atoms, and its marks are the means around their 10% and 90% points. Its count includes its share of the bonds, so a formally empty shell has one too.", "Energies are from the Fermi level, and states are counted down to −12 eV, or −17 for La 5d and Si 3p. A shell may have gaps between its marks, so its centre is a mean and needn't be a level. Weight in a distant band can pull a mark far out, and the centre too.", "Densities of states are of both spins, and are converged to about 5%, except beside narrow peaks and in dips. Those at the Fermi level are averaged over about 0.1 eV, so beside a steep edge they take in its tail.", "The rest of the states lies in shells that aren't named, such as most elements' outer s, or in no orbital, as between the atoms. Most metals' empty p shells aren't projected on, so their neighbours' counts and shares take in part of that weight.", "The d shell of La is wide enough to take in part of the neighbours' states, so its weight in the filled states and at the Fermi level can be too high.", "The f shell of La is empty in the free atom, so its count is mixed in from other states, and its weight in the filled states and at the Fermi level depends much on the projection."], "caution": "The crystal's structure or ground state is in some doubt; see the notes after the results.", "structure": {"cell": {"a": 4.104, "c": 10.109}, "sites": [["La", "2a", 0, 0, 0], ["Ni", "2c", 0, 0.5, 0.25], ["Rh", "2d", 0, 0.5, 0.75], ["Si", "4e", 0, 0, 0.3702]], "relaxed_in": "r²SCAN", "starting_structure": "a calculated one from the Open Quantum Materials Database"}, "values": {"filled_shells": {"La 5d": {"electrons_per_atom": 2.3, "centre_eV": -2.85, "lower_mark_eV": -8.1, "upper_mark_eV": -0.3}, "La 4f": {"electrons_per_atom": 0.2, "centre_eV": -2.23, "lower_mark_eV": -5.7, "upper_mark_eV": -0.3}, "Ni 3d": {"electrons_per_atom": 8.8, "centre_eV": -2.45, "lower_mark_eV": -3.8, "upper_mark_eV": -1.3}, "Rh 4d": {"electrons_per_atom": 8.4, "centre_eV": -3.29, "lower_mark_eV": -5.3, "upper_mark_eV": -1.4}, "Si 3p": {"electrons_per_atom": 2.9, "centre_eV": -3.47, "lower_mark_eV": -6.8, "upper_mark_eV": -0.8}}, "states_at_the_fermi_level_per_eV_per_atom": 0.55, "mean_states_per_eV_per_atom_in_ranges_from_the_fermi_level": {"−1.5 to 0 eV": 0.57, "−0.3 to 0 eV": 0.57, "0 to 0.3 eV": 0.69, "0 to 1.5 eV": 0.46}, "shares_at_the_fermi_level_percent": {"La 5d": 24, "Si 3p": 23, "Rh 4d": 22, "Ni 3d": 21, "La 4f": 3, "the rest": 9}, "states_at_the_fermi_level_per_eV_per_atom_of_its_element": {"La 5d": 0.65, "La 4f": 0.07, "Ni 3d": 0.57, "Rh 4d": 0.6, "Si 3p": 0.32}}, "ground_state": {"method": "r²SCAN", "program": "our DFT code", "energy_above_hull_meV_per_atom": 66, "magnetic_order": "ferromagnetic"}, "notes_on_the_results": {"notes": ["Within 1.5 eV of the Fermi level the density of states, per eV and atom and averaged over about 0.1 eV, is highest (0.72) at +0.25 eV. It stays above half of that from −0.88 to +0.93 eV. Within 1.5 eV of the Fermi level it is lowest (0.21) at +1.40 eV.", "The remaining notes are on the crystal's structure and ground state.", "The crystal lies 66 meV per atom above another structure of this formula, one built by analogy with a form of LaNiRhSn₂, in space group P4/nmm.", "DFT often gives a metal weak moments that the real one lacks, so this one's may not be real."]}, "run_times": {"this_property": ["Our DFT code, r²SCAN single point with density of states (5 atoms, 9×9×9 k-mesh, 17×17×17 k-mesh for the density of states, spin-polarised): 26 s on 16 vCPUs (AMD EPYC)."]}}